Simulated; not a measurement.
{"formula": "Sc2MnFeGe2", "space_group": "Ibam", "property": "Bader charges", "method": {"name": "r²SCAN, with Bader's analysis of the density", "program": "our DFT code", "known_error": "In our tests on over 100 crystals, our DFT code's and VASP's mean charges of an element differed by 0.01 e in the median, and by about 0.3 e at most, in perchlorates, where our DFT code's match a calculation with all the electrons."}, "notes": ["A Bader charge is not an oxidation state: in a salt it's usually smaller, and in an alloy it also counts how the atoms share the space.", "Our own script averages the atoms' charges, and gives any maximum of the density on a bond between two like atoms of a non-metal or metalloid to those atoms.", "Electrons between the atoms, as in an electride, count as an atom's unless the density has a maximum there.", "The remaining notes are on the crystal's structure and ground state.", "r²SCAN puts the magnetic metals Cr, Fe and Co too low in energy beside many of their compounds, so one that has been made can seem unstable, most of all where that element is among its competing phases.", "r²SCAN can give a metal moments that are too large, or that the real one lacks, and can choose the wrong order."], "structure": {"cell": {"a": 5.42, "b": 13.832, "c": 5.453}, "sites": [["Sc", "8j", 0.2463, 0.3317, 0], ["Mn", "4a", 0, 0, 0.25], ["Fe", "4b", 0.5, 0, 0.25], ["Ge", "8j", 0.2486, 0.6264, 0]], "relaxed_in": "r²SCAN", "starting_structure": "a calculated one from the Alexandria database"}, "values": {"mean_charges_e": {"Sc": 1.53, "Mn": 0.28, "Fe": -0.03, "Ge": -1.65}, "mean_basin_volumes_Å3": {"Sc": 11.7, "Mn": 13.6, "Fe": 14.3, "Ge": 25.5}}, "ground_state": {"method": "r²SCAN", "program": "our DFT code", "energy_above_hull_meV_per_atom": 13, "magnetic_order": "antiferromagnetic"}, "run_times": {"this_property": ["Our DFT code, r²SCAN single point with Bader charges (24 atoms, 240 k-points, spin-polarised): 88 s on 16 vCPUs (AMD EPYC)."]}}